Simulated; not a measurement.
{"formula": "LiScPdSn", "space_group": "F-43m", "property": "relaxed structure and formation energy", "method": {"name": "r²SCAN", "program": "dft", "known_error": "On alloys and other crystals with few anions or none in our tests, it missed measured formation enthalpies by 0.05 eV per atom and volumes by 1.5% on average. Its competing phases and elements may have used any of our builds. Put on one zero, their energies agreed within 0.13 meV per atom in nine of ten, but about one magnetic run in fifty ended in another state."}, "notes": ["A learned potential took the relaxation's first steps, and DFT finished it. No distortion of lower symmetry was looked for, except any that an order of spins or orbitals brings, so the crystal may be unstable against one.", "The values with spin–orbit coupling rest on a further run, with no atom moved. All the others leave it out.", "The hull is built from a list of measured and predicted phases of these elements, in the same method. Most of those were relaxed by a learned potential and then loosely by DFT, which in a few left the potential's cell as it was.", "In our tests the cohesive energies of 22 transition metals missed by 0.4 eV per atom on average, and a compound carries its elements' errors in proportion.", "Our list of phases has no other structure of this formula, so none was compared.", "In an intermetallic compound, boride, carbide or silicide of a transition metal, the gap in r²SCAN can be too wide as well as too narrow."], "caution": "Some of these results are doubtful; see the notes after them.", "values": {"formation_energy_eV_per_atom": -0.831, "energy_above_hull_meV_per_atom": 0, "cohesive_energy_eV_per_atom": 4.07, "band_gap_eV": 0.48, "gap_is_direct": false, "least_direct_gap_eV": 1.02, "density_g_per_cm3": 6.72, "volume_Å3_per_atom": 17.12, "magnetic_order": "none", "formation_energy_with_spin_orbit_eV_per_atom": -0.83, "band_gap_with_spin_orbit_eV": 0.49, "least_direct_gap_with_spin_orbit_eV": 0.99, "dimensions_of_bonding": 3, "is_polar": false, "nearest_neighbours_Å": {"Li–Sc": 2.81, "Li–Sn": 2.81, "Sc–Pd": 2.81}, "neighbours": {"Li": "4 Sc at 2.81 Å, 4 Sn at 2.81 Å and 6 Pd at 3.25 Å", "Sc": "4 Li at 2.81 Å, 4 Pd at 2.81 Å and 6 Sn at 3.25 Å", "Pd": "4 Sc at 2.81 Å, 4 Sn at 2.81 Å and 6 Li at 3.25 Å", "Sn": "4 Li at 2.81 Å, 4 Pd at 2.81 Å and 6 Sc at 3.25 Å"}, "lowest_mixture_of_other_formulas": [{"formula": "Sc2Pd2Sn", "space_group": "P4/mbm", "share_of_atoms": 0.417, "formation_energy_eV_per_atom": -0.9, "structure_is_by_analogy": true}, {"formula": "Li3Sn", "space_group": "R-3m", "share_of_atoms": 0.333, "formation_energy_eV_per_atom": -0.432, "structure_is_from": "our own calculations"}, {"formula": "ScPdSn", "space_group": "P-62c", "share_of_atoms": 0.25, "formation_energy_eV_per_atom": -0.879, "structure_is_from": "the Materials Project"}], "energy_above_that_mixture_meV_per_atom": -93}, "structure": {"cell": {"a": 6.494}, "sites": [["Li", "4a", 0, 0, 0], ["Sc", "4c", 0.25, 0.25, 0.25], ["Pd", "4b", 0.5, 0.5, 0.5], ["Sn", "4d", 0.75, 0.75, 0.75]], "relaxed_in": "r²SCAN", "before_relaxation": {"source": "a calculated one from the Open Quantum Materials Database", "space_group": "F-43m", "cell": {"a": 6.524}, "sites": [["Li", "4a", 0, 0, 0], ["Sc", "4c", 0.25, 0.25, 0.25], ["Pd", "4b", 0.5, 0.5, 0.5], ["Sn", "4d", 0.75, 0.75, 0.75]]}}, "notes_on_the_results": {"notes": ["With a gap as narrow as this crystal's, r²SCAN can put the wrong valley lowest, as it does in Ge.", "The formation energy is relative to bcc Li, hcp Sc (ferromagnetic in r²SCAN, unlike the real metal; the moments lower that metal by about 40 meV per Sc atom), fcc Pd (ferromagnetic in r²SCAN, unlike the real metal; the moments lower that metal by about 10 meV per Pd atom) and grey Sn.", "The relaxed crystal is itself among the listed phases, one from our own calculations.", "No moments survive from a start with parallel spins.", "The band gap is indirect, from a point near k = (0.23, 0.23, 0) to X. The least direct gap lies at a point near k = (0.25, 0.25, 0). Here k is in the reciprocal axes of the conventional cell."]}, "run_times": {"relaxation_and_ground_state": ["The learned potential PET-MAD, first guess at the structure, which DFT may not use (4 atoms): 13 s on 4 vCPUs (AMD EPYC).", "r²SCAN single point, 3 runs (4 atoms): from 3 s (8×8×8 k-mesh) to 4 s (5×5×5 k-mesh, spin-polarised) on 4 vCPUs, summing to 10 s.", "r²SCAN relaxation (4 atoms, 7×7×7 k-mesh, 5 steps): 5 s on 4 vCPUs (AMD EPYC).", "r²SCAN single point with band energies, 4 runs (4 atoms, 7×7×7 k-mesh): from 4 s (bands at 11 k-points) to 7 s (bands at 73 k-points) on 4 vCPUs, summing to 21 s.", "r²SCAN+SOC single point with band energies (4 atoms, 6×6×6 k-mesh, bands at 10 k-points): 7 s on 4 vCPUs (Intel Xeon).", "Together these used 3.7 vCPU-minutes."]}}